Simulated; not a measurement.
{"material": "Pb(111) on MgWO₄(010) (wolframite structure)", "family": "metal films on oxides and halides", "design": {"metal": "Pb(111)", "substrate": "MgWO4(010)"}, "interface": "Pb(111) on MgWO₄(010) (wolframite structure)", "metal_structure": "fcc", "model": "A clean film on a clean face, at 0 K. It is strained to a common cell with at least six of its atoms to a layer, and never to a smaller one or a multiple of that, even where the two lattices match, so it usually meets the face at many different sites. The work of adhesion is the work to part them, or twice the metal's surface energy if that is less. The contact angle follows from it by the Young–Dupré equation.", "method": "r²SCAN+rVV10 with PAW, in the DFT code. The learned potential PET-MAD searched for the face's reconstruction and the film's placing, and DFT relaxed the lowest that it found, with the ceramic's lower half held and the film's outer layers rigid. There is no dipole correction. Each material's crystal, the ceramic's surface energy and the metal's were calculated once beforehand, and aren't among this design's timed runs. The crystals are from the DFT code, and a surface energy whose method isn't given above is from the DFT code.", "check_against_measurements": {"summary": "The work of adhesion was compared with published wetting, mostly read at second hand (Harding 1970, Ogino 1973, Li 1992, Gladkikh 2015, and others). Nearly all is of liquid drops, whose works were divided by 0.78, the median ratio of the liquids' measured tensions to the calculated surface energies. On 46 pairs, changes were 0.73 J/m² off, against 0.84 for predicting none, but changes of substrate alone were no better than predicting none, and Fe, Co and Ni on silica came out about 1 J/m² too low. So the least change is supported only for a change of metal. A single contact angle, fitted to all pairs, does better, at 0.60. Pairs that reacted in the laboratory were left out, though some are allowed here, such as Ti on MgO. The angle was not scored, and the height and the barrier are unchecked. Three pairs that were found later, on Y₂O₃ and BaTiO₃, were missed by 0.4 to 0.6 J/m², and leave those figures nearly as they are. Only 16 of the listed crystals were compared, so the rest are unchecked, as are films of Sb, Bi and compounds.", "properties": {"work of adhesion": {"bar": "missed, with an error in a change of 0.73 J/m² where at most 0.45 was allowed, and 73% of signs right where 80% were needed", "least_change_taken_as_resolved": "0.8 J/m²"}}, "failed": {"a work of adhesion's change between two substrates": "an error in a change of 0.68 J/m², against a bar of 0.45 and 0.60 for predicting no change"}}, "warnings": ["A barrier below about 1 eV may be no barrier at all, since r²SCAN's Fermi level stops near its own conduction edge, which lies up to 0.8 eV below HSE06's.", "There is no Hubbard U, and no spin unless the metal is a magnet, so electrons that pass to the oxide's cations are poorly described."], "work_of_adhesion_J_per_m2": 0.38, "work_to_part_J_per_m2": 0.38, "work_to_part_before_sides_relax_J_per_m2": 0.39, "work_to_part_by_PET_MAD_J_per_m2": 0.17, "given_back_as_sides_relax_J_per_m2": {"film": 0.0, "ceramic": 0.01}, "contact_angle_degrees": 101, "metal_surface_energy_J_per_m2": 0.47, "ceramic_surface_energy_mean_of_both_faces_J_per_m2": 0.84, "first_layer_above_highest_ceramic_atom_angstrom": 2.94, "first_layer_to_nearest_ceramic_atom": {"Pb–O": {"least_angstrom": 2.93, "mean_angstrom": 3.29, "film_atoms": 9, "film_atoms_near_the_least": 4, "near_means_within_angstrom": 0.35}, "Pb–Mg": {"least_angstrom": 3.52, "mean_angstrom": 3.91, "film_atoms": 9, "film_atoms_near_the_least": 4, "near_means_within_angstrom": 0.35}, "Pb–W": {"least_angstrom": 4.08, "mean_angstrom": 4.47, "film_atoms": 9, "film_atoms_near_the_least": 4, "near_means_within_angstrom": 0.35}}, "in_the_top_angstrom_of_a_cell_of_the_bare_face": "2 O and 1 Mg", "area_angstrom2": 91.7, "film_principal_strains": [0.0261, -0.0656], "angle_as_laid_between_film_shortest_in_plane_bond_and_face_shortest_repeat_degrees": 27.6, "k_mesh": [3, 3, 1], "electron_barrier_with_HSE06_edges_eV": 0.77, "ceramic_HSE06_gap_on_its_mesh_eV": 4.9, "barrier_range_over_the_middle_atoms_eV": 0.1, "barrier_definition": "The bulk's HSE06 conduction edge, lined up on the electrostatic potential at the slab's middle atoms, less the slab's r²SCAN+rVV10 Fermi level. The range is the span of those atoms' line-ups. That span is between single sites of a thin, relaxed slab, and isn't the mean's error. In 173 test designs the innermost atoms alone moved the mean by at most about 0.25 eV.", "crystals": ["MgWO₄ is indexed in P2/c, with a = 4.668 Å, b = 5.663 Å, c = 4.911 Å, β = 90.5°, as DFT relaxed it. It started from the Crystallography Open Database's entry 9013903, which PET-MAD relaxed first."], "structure_relaxed_by_PET_MAD": {"cell_angstrom": [[-9.821, 0.0, 0.0], [-4.834, -9.337, 0.0], [0.0, 0.0, 32.92]], "elements": ["O", "O", "O", "O", "O", "O", "O", "O", "Mg", "Mg", "Mg", "Mg", "W", "W", "W", "W", "O", "O", "O", "O", "O", "O", "O", "O", "O", "O", "O", "O", "O", "O", "O", "O", "W", "W", "W", "W", "Mg", "Mg", "Mg", "Mg", "O", "O", "O", "O", "O", "O", "O", "O", "O", "O", "O", "O", "O", "O", "O", "O", "Mg", "Mg", "Mg", "Mg", "W", "W", "W", "W", "O", "O", "O", "O", "O", "O", "O", "O", "O", "O", "O", "O", "O", "O", "O", "O", "W", "W", "W", "W", "Mg", "Mg", "Mg", "Mg", "O", "O", "O", "O", "O", "O", "O", "O", "Pb", "Pb", "Pb", "Pb", "Pb", "Pb", "Pb", "Pb", "Pb", "Pb", "Pb", "Pb", "Pb", "Pb", "Pb", "Pb", "Pb", "Pb", "Pb", "Pb", "Pb", "Pb", "Pb", "Pb", "Pb", "Pb", "Pb", "Pb", "Pb", "Pb", "Pb", "Pb", "Pb", "Pb", "Pb", "Pb"], "positions_angstrom": [[-6.975, -3.45, 5.506], [-2.065, -3.45, 5.506], [-6.937, -8.118, 5.506], [-11.848, -8.118, 5.506], [-5.238, -1.196, 5.5], [-10.149, -1.196, 5.5], [-5.2, -5.864, 5.5], [-10.111, -5.864, 5.5], [-8.542, -4.656, 6.029], [-3.632, -4.656, 6.029], [-8.504, -9.325, 6.029], [-13.414, -9.325, 6.029], [-6.108, -2.318, 6.571], [-11.018, -2.318, 6.571], [-6.07, -6.986, 6.571], [-10.98, -6.986, 6.571], [-9.509, -3.357, 7.076], [-4.599, -3.357, 7.076], [-9.471, -8.025, 7.076], [-4.56, -8.025, 7.076], [-7.623, -1.295, 7.076], [-2.712, -1.295, 7.076], [-7.585, -5.964, 7.076], [-12.495, -5.964, 7.076], [-5.192, -1.312, 8.261], [-10.103, -1.312, 8.261], [-5.154, -5.981, 8.261], [-10.065, -5.981, 8.261], [-7.042, -3.351, 8.265], [-2.131, -3.351, 8.265], [-7.003, -8.019, 8.265], [-11.914, -8.019, 8.265], [-8.571, -2.337, 8.715], [-3.661, -2.337, 8.715], [-8.533, -7.005, 8.715], [-13.444, -7.005, 8.715], [-6.1, -4.668, 9.537], [-11.011, -4.668, 9.537], [-1.228, 0.0, 9.537], [-6.138, 0.0, 9.537], [-7.842, -1.134, 9.818], [-2.931, -1.134, 9.818], [-7.804, -5.802, 9.818], [-12.714, -5.802, 9.818], [-9.307, -3.535, 9.818], [-4.396, -3.535, 9.818], [-9.269, -8.203, 9.818], [-4.358, -8.203, 9.818], [-6.856, -3.531, 11.205], [-1.95, -3.531, 11.21], [-6.823, -8.2, 11.207], [-11.73, -8.199, 11.206], [-5.377, -1.137, 11.21], [-10.292, -1.138, 11.207], [-5.342, -5.806, 11.206], [-10.252, -5.804, 11.209], [-8.554, -4.67, 11.455], [-3.645, -4.671, 11.456], [-3.682, -0.002, 11.459], [-8.593, -0.002, 11.453], [-6.122, -2.334, 12.296], [-1.205, -2.336, 12.298], [-6.081, -7.004, 12.295], [-10.992, -7.004, 12.297], [-9.506, -3.357, 12.774], [-4.595, -3.358, 12.782], [-9.469, -8.025, 12.781], [-4.56, -8.029, 12.772], [-7.642, -1.307, 12.772], [-2.732, -1.31, 12.786], [-7.604, -5.975, 12.777], [-12.516, -5.978, 12.776], [-5.165, -1.306, 13.965], [-10.079, -1.308, 13.962], [-5.129, -5.977, 13.958], [-10.041, -5.971, 13.966], [-7.066, -3.354, 13.957], [-2.156, -3.362, 13.968], [-7.029, -8.023, 13.964], [-11.938, -8.028, 13.959], [-8.57, -2.325, 14.456], [-3.662, -2.332, 14.45], [-8.532, -6.991, 14.454], [-3.623, -7.0, 14.449], [-6.099, -4.666, 14.958], [-11.006, -4.665, 14.987], [-1.224, 0.004, 14.968], [-6.128, 0.01, 14.972], [-7.693, -1.2, 15.537], [-2.791, -1.204, 15.549], [-7.659, -5.868, 15.543], [-12.574, -5.884, 15.546], [-9.431, -3.459, 15.541], [-4.534, -3.46, 15.543], [-9.403, -8.114, 15.551], [-4.492, -8.128, 15.536], [-14.542, -3.957, 18.513], [-12.919, -0.892, 18.46], [-16.161, -7.098, 18.56], [-11.278, -3.977, 18.674], [-9.648, -0.86, 18.605], [-12.883, -7.068, 18.574], [-17.838, -4.01, 18.564], [-16.204, -0.909, 18.652], [-19.428, -7.152, 18.578], [-16.196, -5.138, 21.367], [-14.573, -2.031, 21.416], [-17.805, -8.258, 21.391], [-12.929, -5.14, 21.411], [-11.31, -2.006, 21.394], [-14.532, -8.245, 21.372], [-19.465, -5.163, 21.433], [-17.854, -2.055, 21.437], [-21.078, -8.257, 21.418], [-17.828, -6.617, 24.56], [-16.216, -3.505, 24.56], [-14.605, -0.393, 24.56], [-14.554, -6.617, 24.56], [-12.943, -3.505, 24.56], [-11.331, -0.393, 24.56], [-11.28, -6.617, 24.56], [-9.669, -3.505, 24.56], [-8.057, -0.393, 24.56], [-14.571, -4.542, 27.42], [-12.96, -1.43, 27.42], [-16.182, -7.655, 27.42], [-11.297, -4.542, 27.42], [-9.686, -1.43, 27.42], [-12.909, -7.655, 27.42], [-17.845, -4.542, 27.42], [-16.233, -1.43, 27.42], [-19.456, -7.655, 27.42]]}, "structure_relaxed_by_DFT": {"cell_angstrom": [[-9.821, 0.0, 0.0], [-4.834, -9.337, 0.0], [0.0, 0.0, 32.92]], "elements": ["O", "O", "O", "O", "O", "O", "O", "O", "Mg", "Mg", "Mg", "Mg", "W", "W", "W", "W", "O", "O", "O", "O", "O", "O", "O", "O", "O", "O", "O", "O", "O", "O", "O", "O", "W", "W", "W", "W", "Mg", "Mg", "Mg", "Mg", "O", "O", "O", "O", "O", "O", "O", "O", "O", "O", "O", "O", "O", "O", "O", "O", "Mg", "Mg", "Mg", "Mg", "W", "W", "W", "W", "O", "O", "O", "O", "O", "O", "O", "O", "O", "O", "O", "O", "O", "O", "O", "O", "W", "W", "W", "W", "Mg", "Mg", "Mg", "Mg", "O", "O", "O", "O", "O", "O", "O", "O", "Pb", "Pb", "Pb", "Pb", "Pb", "Pb", "Pb", "Pb", "Pb", "Pb", "Pb", "Pb", "Pb", "Pb", "Pb", "Pb", "Pb", "Pb", "Pb", "Pb", "Pb", "Pb", "Pb", "Pb", "Pb", "Pb", "Pb", "Pb", "Pb", "Pb", "Pb", "Pb", "Pb", "Pb", "Pb", "Pb"], "positions_angstrom": [[-6.975, -3.45, 5.506], [-2.065, -3.45, 5.506], [-6.937, -8.118, 5.506], [-11.848, -8.118, 5.506], [-5.238, -1.196, 5.5], [-10.149, -1.196, 5.5], [-5.2, -5.864, 5.5], [-10.111, -5.864, 5.5], [-8.542, -4.656, 6.029], [-3.632, -4.656, 6.029], [-8.504, -9.325, 6.029], [-13.414, -9.325, 6.029], [-6.108, -2.318, 6.571], [-11.018, -2.318, 6.571], [-6.07, -6.986, 6.571], [-10.98, -6.986, 6.571], [-9.509, -3.357, 7.076], [-4.599, -3.357, 7.076], [-9.471, -8.025, 7.076], [-4.56, -8.025, 7.076], [-7.623, -1.295, 7.076], [-2.712, -1.295, 7.076], [-7.585, -5.964, 7.076], [-12.495, -5.964, 7.076], [-5.192, -1.312, 8.261], [-10.103, -1.312, 8.261], [-5.154, -5.981, 8.261], [-10.065, -5.981, 8.261], [-7.042, -3.351, 8.265], [-2.131, -3.351, 8.265], [-7.003, -8.019, 8.265], [-11.914, -8.019, 8.265], [-8.571, -2.337, 8.715], [-3.661, -2.337, 8.715], [-8.533, -7.005, 8.715], [-13.444, -7.005, 8.715], [-6.1, -4.668, 9.537], [-11.011, -4.668, 9.537], [-1.228, 0.0, 9.537], [-6.138, 0.0, 9.537], [-7.842, -1.134, 9.818], [-2.931, -1.134, 9.818], [-7.804, -5.802, 9.818], [-12.714, -5.802, 9.818], [-9.307, -3.535, 9.818], [-4.396, -3.535, 9.818], [-9.269, -8.203, 9.818], [-4.358, -8.203, 9.818], [-6.854, -3.533, 11.187], [-1.944, -3.534, 11.19], [-6.819, -8.202, 11.19], [-11.726, -8.2, 11.188], [-5.383, -1.136, 11.186], [-10.294, -1.136, 11.187], [-5.346, -5.806, 11.187], [-10.255, -5.804, 11.19], [-8.554, -4.67, 11.483], [-3.645, -4.67, 11.482], [-3.683, -0.002, 11.485], [-8.593, -0.0, 11.481], [-6.119, -2.334, 12.291], [-1.206, -2.335, 12.293], [-6.081, -7.004, 12.293], [-10.991, -7.002, 12.294], [-9.493, -3.35, 12.739], [-4.584, -3.351, 12.739], [-9.457, -8.019, 12.745], [-4.548, -8.022, 12.738], [-7.652, -1.317, 12.737], [-2.742, -1.32, 12.743], [-7.615, -5.987, 12.744], [-12.526, -5.986, 12.74], [-5.181, -1.302, 13.936], [-10.097, -1.303, 13.94], [-5.147, -5.971, 13.935], [-10.057, -5.968, 13.943], [-7.051, -3.366, 13.935], [-2.141, -3.372, 13.94], [-7.015, -8.036, 13.945], [-11.924, -8.035, 13.937], [-8.574, -2.334, 14.419], [-3.663, -2.339, 14.414], [-8.536, -7.001, 14.422], [-3.626, -7.003, 14.418], [-6.105, -4.672, 15.021], [-11.011, -4.67, 15.045], [-1.224, -0.001, 15.037], [-6.135, 0.0, 15.025], [-7.723, -1.2, 15.496], [-2.815, -1.207, 15.506], [-7.684, -5.873, 15.506], [-12.6, -5.879, 15.507], [-9.416, -3.468, 15.502], [-4.517, -3.47, 15.494], [-9.39, -8.128, 15.511], [-4.474, -8.132, 15.502], [-14.542, -4.226, 18.432], [-12.948, -1.1, 18.416], [-16.175, -7.336, 18.4], [-11.28, -4.209, 18.52], [-9.66, -1.111, 18.451], [-12.886, -7.358, 18.448], [-17.827, -4.232, 18.423], [-16.208, -1.136, 18.485], [-19.44, -7.339, 18.456], [-16.189, -5.291, 21.203], [-14.57, -2.167, 21.257], [-17.808, -8.371, 21.253], [-12.922, -5.302, 21.231], [-11.31, -2.164, 21.217], [-14.539, -8.414, 21.187], [-19.456, -5.276, 21.261], [-17.851, -2.178, 21.252], [-21.08, -8.402, 21.25], [-17.824, -6.427, 24.259], [-16.212, -3.315, 24.259], [-14.601, -0.202, 24.259], [-14.55, -6.427, 24.259], [-12.939, -3.315, 24.259], [-11.327, -0.202, 24.259], [-11.276, -6.427, 24.259], [-9.665, -3.315, 24.259], [-8.054, -0.202, 24.259], [-14.567, -4.352, 27.12], [-12.956, -1.24, 27.12], [-16.178, -7.464, 27.12], [-11.293, -4.352, 27.12], [-9.682, -1.24, 27.12], [-12.905, -7.464, 27.12], [-17.841, -4.352, 27.12], [-16.23, -1.24, 27.12], [-19.452, -7.464, 27.12]]}, "run_times": ["search of a film's placings with PET-MAD (132 atoms): 102 s on 16 vCPUs (AMD EPYC).", "r²SCAN+rVV10 relaxation of a slab, 5 runs (36 to 132 atoms): 30 to 456 s each on 16 vCPUs (AMD EPYC).", "r²SCAN+rVV10 relaxation of a joined cell (132 atoms): 519 s on 16 vCPUs (AMD EPYC).", "r²SCAN+rVV10 relaxation of a bare slab, 2 runs (96 atoms): 86 to 94 s each on 16 vCPUs (AMD EPYC).", "r²SCAN+rVV10 relaxation of a bare film in the DFT code, 2 runs (36 atoms): 90 to 103 s each on 16 vCPUs (AMD EPYC, Intel Xeon).", "r²SCAN+rVV10 single point of a crystal (12 atoms): 6 s on 16 vCPUs (AMD EPYC).", "HSE06 single point of a crystal (12 atoms): 12 s on 16 vCPUs (AMD EPYC).", "r²SCAN+rVV10 single point of a joined cell (132 atoms): 142 s on 16 vCPUs (AMD EPYC)."]}